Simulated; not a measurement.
{"material": "amorphous SiO₂/largely crystalline HfO₂ with an oxide layer of 75% Al and 25% Gd", "family": "dipole layers between amorphous silica and largely crystalline hafnia", "design": {"dopant": "Al", "codopant": "Gd", "share": 25}, "added_cations_1e14_per_cm2": {"Al": 5.44, "Gd": 1.81}, "method": "Learned potentials made this structure. NEP89 quenched the two films, and PET-MAD relaxed them, and then, with every mass set to 25 u, melted the middle of the stack at 5000 K, held it at 3200 K for 4.5 ps, cooled it to 1400 K in 9 ps and then to 100 K, and relaxed it. r²SCAN in VASP at 420 eV (PAW, Γ point, dipole correction) then relaxed it for up to 12 steps, towards 0.12 eV/Å. Atoms tagged 0 stayed where the potentials put them, and those tagged 2 moved as one body. A threshold shift is the vacuum step of a blank, which is the same stack with a layer of HfO₂, less this stack's. The learned potential is poor for open 4f shells, so it melted Y in place of Gd, and only the DFT relaxation tells the two apart. There Gd is trivalent, with its 4f electrons held in the core, so their levels are left out of the gap. Our DFT code has no PAW file of Eu, Gd or Yb with 4f in the core, so VASP calculated these cells. The undoped ones are our DFT code's.", "check_against_measurements": "This method missed its check: for six elements, differences between mean shifts were 0.32 V off, where 0.25 was allowed and predicting no change gives 0.44. That supports a large change's direction, and not its size. The other quantities are unchecked. Measured with Al alone, in other stacks: +40 mV for each 10¹⁴/cm² (Suarez-Segovia et al., IEEE Electron Device Letters), and +0.12 V for 0.56 nm of its oxide (Zheng et al., IEEE Transactions on Electron Devices, 2022). Measured with Gd alone, in other stacks: about −0.35 V from a cap of unknown dose, though +0.11 V without the gate's silicon overlayer (Caraveo-Frescas et al., Applied Physics Letters, 2012).", "limits": "There is no silicon channel, gate metal or fixed charge, and the layer was put at the interface by hand. The potentials have no explicit long-range electrostatics. PET-MAD's energies favour large dipoles more than r²SCAN's do, so it probably exaggerates differences between layers. The slab's free faces can set its gap. The melt's height is fixed by an assumed volume for each oxide, which the added thickness mostly repeats.", "note": "This is one small glass. Its step scatters from glass to glass by 0.6 to 1.2 V, depending on the layer, so only the mean of many is a prediction. A state's shares are of its weight inside VASP's PAW spheres, and another division would give other shares.", "zero_of_the_shifts": "The blank only adds HfO₂ to HfO₂, which should shift nothing, yet its vacuum step lies 0.26 ± 0.05 V from that of the stack with no layer, for an unknown cause. So the zero of these shifts is unsure by about that much, and those from the blank were mostly more negative than the measured ones. This layer's mean shift is negative from the blank and positive from the stack with no layer, so the calculation doesn't show which way it moves a threshold.", "threshold_shift_of_all_cells_V": {"mean": -0.094, "standard_error": 0.076, "cells": 127, "mean_from_the_stack_with_no_layer": 0.171}, "r2SCAN": {"vacuum_step_hafnia_less_silica_eV": -0.924, "slab_gap_eV": 3.604, "highest_filled_state_shares": {"Si": 0.0, "O": 0.92, "Hf": 0.03, "Al": 0.0, "Gd": 0.04}, "lowest_empty_state_shares": {"Si": 0.0, "O": 0.14, "Hf": 0.86, "Al": 0.0, "Gd": 0.0}, "threshold_shift_V": -0.236, "largest_force_left_eV_per_angstrom": 0.057, "dopants": {"Al": {"effective_coordination_number": 4.47, "oxygen_bond_angstrom": 1.806, "share_of_its_oxygens_on_Si": 0.24, "share_of_its_oxygens_on_Hf": 0.67}, "Gd": {"effective_coordination_number": 5.3, "oxygen_bond_angstrom": 2.3, "share_of_its_oxygens_on_Si": 0.36, "share_of_its_oxygens_on_Hf": 0.55}}, "Si_O_Si_bridges": 44, "oxygens_on_one_Si": 8, "O_O_bonds": 0}, "structure_from_the_learned_potentials": {"cell_angstrom": [10.5, 10.5, 29.0], "elements": "Si Si O O Si O Si O Si Si O O O O O O Si O O Si O O Si O O O O O Si O O O O Si O O Si Si O O Si O Si Si O O Si Si O O O O O O Si O O O O O O O Si O O Si O Si Si O O Si O O O O O O Hf O Hf O O O Hf O O O O O O O Hf O O Hf O O O Hf O Hf Hf Hf Hf O Hf O Hf Hf O Hf O O O O O Hf O O Hf Hf O O Hf Hf O O O O O O O O O Hf Hf O O O Hf O Hf Hf O O Al O Al O Al O O O Al Al O O Gd Al O O O Gd", "tags": "01010000111000011101111001001111111001100001110001010110001110011110111022211112211121111122122211112122122121122121211221212111121112221121111211111111111111111111", "positions_angstrom": [[4.026, 0.804, 6.319], [7.541, 3.701, 12.042], [7.85, 9.579, 5.473], [7.856, 6.641, 10.012], [6.425, 9.243, 6.231], [7.815, 1.216, 8.687], [9.622, 6.257, 6.148], [5.628, 2.714, 8.966], [5.011, 7.993, 10.936], [2.785, 2.591, 10.656], [1.816, 5.564, 11.716], [0.784, 2.546, 5.628], [5.471, 4.987, 5.679], [0.204, 5.222, 5.448], [9.85, 6.064, 7.767], [5.542, 7.767, 9.422], [6.892, 2.052, 9.756], [1.966, 10.101, 9.895], [6.724, 6.075, 7.74], [6.467, 6.461, 9.23], [10.478, 4.593, 10.094], [3.666, 3.885, 10.376], [0.731, 4.395, 11.56], [9.876, 7.841, 5.801], [8.093, 5.905, 5.639], [4.689, 9.538, 11.197], [2.8, 4.302, 5.567], [1.184, 4.244, 7.641], [7.688, 6.785, 11.623], [6.223, 1.064, 10.872], [1.642, 6.326, 9.19], [2.275, 2.077, 9.24], [4.999, 0.545, 13.339], [4.788, 4.068, 9.235], [5.692, 5.212, 9.884], [3.598, 0.368, 7.852], [8.024, 10.09, 8.596], [2.12, 6.762, 10.69], [6.193, 7.42, 11.916], [4.524, 2.376, 6.163], [1.084, 0.961, 5.931], [5.212, 10.276, 5.847], [9.383, 9.387, 6.043], [8.876, 9.448, 11.614], [8.544, 2.877, 12.955], [3.591, 1.457, 11.521], [1.238, 4.073, 6.029], [2.177, 0.593, 8.641], [4.113, 4.438, 7.82], [8.974, 1.388, 14.908], [6.049, 7.687, 5.832], [3.646, 7.148, 10.993], [2.629, 0.649, 5.451], [8.152, 9.583, 10.15], [8.731, 10.311, 14.483], [6.734, 9.429, 7.833], [9.28, 9.691, 7.648], [1.032, 0.646, 7.519], [7.758, 3.199, 10.483], [1.5, 2.962, 11.54], [1.217, 7.992, 11.192], [10.432, 10.447, 5.35], [4.257, 4.004, 6.263], [8.26, 10.222, 12.915], [7.89, 5.322, 12.26], [1.359, 9.587, 11.331], [10.336, 10.108, 11.434], [0.467, 5.274, 8.661], [4.983, 0.526, 11.737], [8.811, 7.872, 12.06], [2.148, 9.913, 12.716], [6.55, 6.152, 6.146], [5.329, 9.9, 22.838], [7.795, 8.48, 21.496], [2.78, 10.023, 22.951], [10.204, 3.846, 15.486], [0.498, 7.646, 16.983], [9.733, 2.93, 18.878], [0.592, 3.796, 17.555], [10.302, 10.051, 22.994], [9.631, 1.477, 22.642], [3.712, 2.917, 14.139], [0.011, 8.256, 20.921], [4.35, 8.279, 14.449], [9.398, 4.814, 22.509], [6.603, 10.302, 19.278], [6.044, 1.31, 16.937], [9.852, 5.326, 18.038], [5.283, 5.445, 14.38], [0.005, 4.864, 20.886], [2.891, 6.681, 22.879], [7.819, 4.629, 21.325], [5.619, 1.765, 18.934], [0.395, 3.14, 22.788], [8.264, 6.506, 22.969], [6.551, 10.085, 21.268], [5.748, 6.502, 16.583], [0.877, 1.59, 17.356], [5.138, 5.23, 20.778], [2.728, 1.295, 13.747], [5.359, 1.424, 21.033], [4.488, 8.641, 18.711], [4.034, 8.363, 22.39], [1.724, 3.136, 21.262], [7.638, 9.599, 17.573], [2.547, 8.39, 20.976], [1.436, 10.086, 21.345], [2.872, 6.822, 15.862], [4.086, 1.177, 22.642], [10.092, 0.894, 18.84], [8.594, 0.909, 17.48], [9.456, 8.156, 22.546], [0.204, 6.566, 22.85], [5.23, 8.395, 20.655], [2.624, 4.928, 21.035], [1.879, 3.33, 19.249], [5.612, 1.867, 23.65], [3.446, 4.766, 19.029], [7.444, 9.949, 15.432], [8.482, 3.086, 23.35], [6.76, 6.455, 21.452], [8.376, 4.407, 19.214], [7.87, 0.996, 21.92], [7.123, 2.826, 19.659], [4.154, 5.064, 22.544], [6.97, 5.328, 15.743], [1.287, 10.3, 19.242], [8.076, 6.479, 19.637], [2.15, 5.044, 17.459], [3.31, 3.141, 22.713], [0.911, 1.774, 13.899], [9.243, 9.457, 18.917], [2.77, 8.792, 17.573], [5.383, 6.893, 22.826], [2.564, 1.272, 21.121], [1.518, 6.59, 21.281], [7.626, 2.259, 16.286], [10.495, 1.278, 20.899], [5.842, 4.419, 23.33], [4.58, 3.348, 18.429], [2.417, 0.247, 17.596], [4.028, 0.296, 18.696], [9.826, 7.413, 18.746], [6.671, 2.934, 22.411], [8.517, 7.861, 17.065], [6.583, 3.393, 15.004], [9.952, 2.685, 13.999], [5.694, 8.978, 17.232], [2.139, 6.959, 17.527], [5.978, 3.495, 12.356], [4.516, 6.743, 15.325], [10.481, 4.393, 12.994], [3.807, 6.735, 18.611], [0.469, 6.883, 14.488], [10.171, 5.354, 14.445], [9.723, 7.634, 15.688], [9.908, 9.274, 14.9], [8.67, 6.166, 15.046], [2.05, 8.405, 14.63], [5.198, 3.748, 13.877], [2.94, 0.166, 15.505], [7.596, 4.062, 17.268], [1.26, 6.804, 19.235], [5.226, 10.023, 15.253]]}, "structure_after_r2SCAN": {"cell_angstrom": [10.5, 10.5, 29.0], "elements": "Si Si O O Si O Si O Si Si O O O O O O Si O O Si O O Si O O O O O Si O O O O Si O O Si Si O O Si O Si Si O O Si Si O O O O O O Si O O O O O O O Si O O Si O Si Si O O Si O O O O O O Hf O Hf O O O Hf O O O O O O O Hf O O Hf O O O Hf O Hf Hf Hf Hf O Hf O Hf Hf O Hf O O O O O Hf O O Hf Hf O O Hf Hf O O O O O O O O O Hf Hf O O O Hf O Hf Hf O O Al O Al O Al O O O Al Al O O Gd Al O O O Gd", "tags": "01010000111000011101111001001111111001100001110001010110001110011110111022211112211121111122122211112122122121122121211221212111121112221121111211111111111111111111", "positions_angstrom": [[4.026, 0.804, 6.319], [7.364, 3.754, 12.016], [7.85, 9.579, 5.473], [7.796, 6.703, 10.006], [6.425, 9.243, 6.231], [7.815, 1.216, 8.687], [9.622, 6.257, 6.148], [5.628, 2.714, 8.966], [4.931, 8.012, 10.927], [2.743, 2.611, 10.625], [1.731, 5.541, 11.736], [0.784, 2.546, 5.628], [5.471, 4.987, 5.679], [0.204, 5.222, 5.448], [9.85, 6.064, 7.767], [5.453, 7.77, 9.406], [6.875, 2.033, 9.76], [1.918, 10.077, 9.864], [6.724, 6.075, 7.74], [6.416, 6.488, 9.213], [10.458, 4.56, 10.061], [3.612, 3.909, 10.342], [0.655, 4.362, 11.549], [9.876, 7.841, 5.801], [8.093, 5.905, 5.639], [4.608, 9.55, 11.204], [2.8, 4.302, 5.567], [1.184, 4.244, 7.641], [7.607, 6.833, 11.614], [6.177, 1.05, 10.858], [1.614, 6.333, 9.215], [2.229, 2.085, 9.218], [4.896, 0.625, 13.322], [4.778, 4.065, 9.236], [5.676, 5.221, 9.872], [3.598, 0.368, 7.852], [8.024, 10.09, 8.596], [2.065, 6.749, 10.727], [6.123, 7.472, 11.91], [4.524, 2.376, 6.163], [1.084, 0.961, 5.931], [5.212, 10.276, 5.847], [9.383, 9.387, 6.043], [8.782, 9.467, 11.595], [8.243, 2.963, 13.072], [3.537, 1.451, 11.435], [1.238, 4.073, 6.029], [2.177, 0.593, 8.641], [4.113, 4.438, 7.82], [8.702, 1.384, 14.894], [6.049, 7.687, 5.832], [3.59, 7.134, 11.011], [2.629, 0.649, 5.451], [8.078, 9.56, 10.131], [8.445, 10.329, 14.434], [6.734, 9.429, 7.833], [9.28, 9.691, 7.648], [1.032, 0.646, 7.519], [7.733, 3.177, 10.513], [1.464, 2.94, 11.542], [1.164, 7.986, 11.227], [10.432, 10.447, 5.35], [4.257, 4.004, 6.263], [8.107, 10.282, 12.834], [7.77, 5.356, 12.223], [1.272, 9.591, 11.285], [10.244, 10.102, 11.38], [0.467, 5.274, 8.661], [4.915, 0.547, 11.723], [8.731, 7.903, 12.081], [2.022, 9.991, 12.66], [6.55, 6.152, 6.146], [4.868, 9.863, 22.663], [7.334, 8.444, 21.321], [2.319, 9.987, 22.777], [9.928, 3.865, 15.39], [0.097, 7.576, 16.849], [9.324, 2.908, 18.78], [0.168, 3.773, 17.44], [9.842, 10.015, 22.82], [9.17, 1.44, 22.467], [3.368, 3.037, 13.877], [-0.453, 8.209, 20.753], [3.963, 8.254, 14.386], [8.937, 4.778, 22.334], [6.212, 10.323, 19.132], [5.618, 1.276, 16.801], [9.421, 5.296, 17.909], [4.988, 5.5, 14.187], [-0.46, 4.831, 20.716], [2.43, 6.644, 22.704], [7.358, 4.592, 21.15], [5.196, 1.732, 18.784], [-0.066, 3.103, 22.613], [7.803, 6.47, 22.794], [6.09, 10.048, 21.094], [5.332, 6.38, 16.489], [0.442, 1.58, 17.214], [4.67, 5.195, 20.601], [2.441, 1.364, 13.619], [4.898, 1.388, 20.858], [4.022, 8.613, 18.541], [3.573, 8.327, 22.215], [1.263, 3.099, 21.088], [7.251, 9.586, 17.464], [2.086, 8.354, 20.801], [0.975, 10.05, 21.17], [2.49, 6.722, 15.73], [3.625, 1.14, 22.468], [9.672, 0.882, 18.686], [8.133, 0.932, 17.407], [8.995, 8.119, 22.372], [-0.257, 6.53, 22.676], [4.757, 8.393, 20.468], [2.164, 4.892, 20.86], [1.476, 3.282, 19.094], [5.151, 1.831, 23.475], [3.023, 4.73, 18.884], [7.112, 9.989, 15.329], [8.021, 3.05, 23.176], [6.299, 6.419, 21.277], [7.958, 4.365, 19.07], [7.409, 0.96, 21.746], [6.67, 2.817, 19.502], [3.693, 5.028, 22.369], [6.596, 5.288, 15.619], [0.869, 10.27, 19.07], [7.64, 6.439, 19.479], [1.715, 5.006, 17.342], [2.85, 3.104, 22.538], [0.608, 1.727, 13.799], [8.845, 9.433, 18.756], [2.355, 8.815, 17.281], [4.922, 6.856, 22.651], [2.103, 1.236, 20.946], [1.057, 6.554, 21.106], [7.194, 2.211, 16.119], [10.048, 1.225, 20.737], [5.382, 4.383, 23.155], [4.133, 3.3, 18.28], [2.0, 0.268, 17.451], [3.612, 0.245, 18.542], [9.395, 7.369, 18.588], [6.211, 2.897, 22.236], [8.12, 7.842, 16.915], [6.14, 3.382, 14.892], [9.694, 2.668, 13.996], [5.338, 8.883, 17.162], [1.72, 6.894, 17.383], [5.781, 3.576, 12.209], [4.14, 6.69, 15.201], [10.295, 4.343, 12.904], [3.332, 6.726, 18.46], [0.091, 6.884, 14.348], [9.834, 5.338, 14.302], [9.337, 7.59, 15.557], [9.588, 9.268, 14.861], [8.316, 6.114, 14.937], [1.671, 8.421, 14.632], [4.885, 3.815, 13.671], [2.626, 0.323, 15.402], [7.239, 3.983, 17.102], [0.817, 6.779, 19.081], [4.834, 10.018, 15.207]]}, "run_times": ["melt and quench of 2 cells with the learned potential PET-MAD, 64 runs (164 atoms): 2,095 to 5,584 s each on 4 vCPUs (AMD EPYC, Intel Xeon).", "r²SCAN relaxation in VASP, 128 runs (164 atoms): 663 to 18,390 s each on 16 vCPUs (AMD EPYC, Intel Xeon).", "HSE06 single point in VASP, 4 runs (164 atoms): 1,049 to 1,639 s each on 16 vCPUs (AMD EPYC, Intel Xeon)."]}